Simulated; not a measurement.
{"formula": "Na2CuPdBr6", "space_group": "P2_1/c", "property": "relaxed structure and formation energy", "method": {"name": "r²SCAN+U+rVV10 (U = 3 eV on Cu)", "program": "dft", "known_error": "On oxides, oxysalts and halides of mono- and divalent Cu in our tests, each left out of the fit of its elements' energies, it missed measured formation enthalpies by 0.02 eV per atom on average. Its competing phases and elements may have used any of our builds. Put on one zero, their energies agreed within 0.13 meV per atom in nine of ten, but about one magnetic run in fifty ended in another state."}, "notes": ["The hull is built from a list of measured and predicted phases of these elements, in the same method. Most of those were relaxed by a learned potential and then loosely by DFT, which in a few left the potential's cell as it was.", "The energies of the metals with a U, and of O₂, F₂ and Cl₂, each have a shift that is fitted to measured formation enthalpies.", "A label such as Br1 counts that element's sites, in the structure's order.", "Our list of phases has no other structure of this formula, so none was compared.", "Its gap is called direct or indirect in the zone of the magnetic cell, which is twice as large as the crystal's primitive cell and folds its bands.", "r²SCAN+U+rVV10 can choose the wrong magnetic order, or give one to a crystal that really has none."], "caution": "Some of these results are doubtful; see the notes after them.", "values": {"formation_energy_eV_per_atom": -0.936, "energy_above_hull_meV_per_atom": 39, "band_gap_eV": 0.15, "gap_is_direct": false, "least_direct_gap_eV": 0.23, "density_g_per_cm3": 4.78, "volume_Å3_per_atom": 24.14, "magnetic_order": "antiferromagnetic", "kind_of_order_is_decided_in_this_method": true, "net_moment_μB_per_formula_unit": 0.0, "dimensions_of_bonding": 3, "is_polar": false, "nearest_neighbours_Å": {"Cu–Br": 2.46, "Pd–Br": 2.52, "Na–Br": 2.94}, "neighbours": {"Na": "8 Br at 2.94 to 3.57 Å [1 more Br at 3.97 Å]", "Cu": "6 Br (2 at 2.46 and 4 at 2.70 Å) [CuBr₆ octahedron]", "Pd": "6 Br (4 at 2.52 and 2 at 2.76 Å) [PdBr₆ octahedron]", "Br1": "1 Pd at 2.52 Å, 1 Cu at 2.70 Å and 3 Na (1 at 3.00, 1 at 3.06 and 1 at 3.34 Å)", "Br2": "1 Cu at 2.46 Å, 1 Pd at 2.76 Å and 3 Na (1 at 3.01, 1 at 3.05 and 1 at 3.57 Å)", "Br3": "1 Pd at 2.52 Å, 1 Cu at 2.70 Å and 2 Na at 2.94 and 2.98 Å"}, "shortest_distances_of_other_pairs_Å": {"Na–Cu": 3.77, "Na–Pd": 3.87}, "lowest_mixture_of_other_formulas": [{"formula": "NaBr", "space_group": "Fm-3m", "share_of_atoms": 0.4, "formation_energy_eV_per_atom": -1.8, "structure_is_from": "the Materials Project"}, {"formula": "CuBr2", "space_group": "C2/m", "share_of_atoms": 0.3, "formation_energy_eV_per_atom": -0.451, "structure_is_from": "the Materials Project"}, {"formula": "PdBr2", "space_group": "P2_1/c", "share_of_atoms": 0.3, "formation_energy_eV_per_atom": -0.4, "structure_is_by_analogy": true}], "energy_above_that_mixture_meV_per_atom": 39}, "structure": {"cell": {"a": 6.682, "b": 7.3, "c": 11.762, "beta": 122.69}, "sites": [["Na", "4e", 0.2017, 0.1029, 0.7431], ["Cu", "2a", 0, 0, 0], ["Pd", "2d", 0.5, 0, 0.5], ["Br", "4e", 0.1393, 0.1824, 0.4457], ["Br", "4e", 0.2484, 0.6776, 0.444], ["Br", "4e", 0.3784, 0.0179, 0.2571]], "relaxed_in": "r²SCAN+U+rVV10 (U = 3 eV on Cu)", "before_relaxation": {"source": "a calculated one from the Alexandria database", "space_group": "P2_1/c", "cell": {"a": 7.01, "b": 7.132, "c": 12.134, "beta": 121.7}, "sites": [["Na", "4e", 0.2031, 0.0739, 0.734], ["Cu", "2a", 0, 0, 0], ["Pd", "2d", 0.5, 0, 0.5], ["Br", "4e", 0.1386, 0.2173, 0.4495], ["Br", "4e", 0.2453, 0.7005, 0.4425], ["Br", "4e", 0.3791, 0.0322, 0.2656]]}}, "notes_on_the_results": {"notes": ["DFT reaches this structure both by itself and after a learned potential has taken the relaxation's first steps. No distortion of lower symmetry was looked for, except any that an order of spins or orbitals brings, so the crystal may be unstable against one.", "Through its 8 Br, Na shares faces with 1 Cu and 1 Pd, edges with 4 Na, 2 Cu and 2 Pd, and corners with 6 Na, 1 Cu and 1 Pd. Through its 6 Br, Cu shares faces with 2 Na, edges with 4 Na, and corners with 2 Na and 6 Pd. Through its 6 Br, Pd shares faces with 2 Na, edges with 4 Na, and corners with 2 Na and 6 Cu.", "The formation energy is relative to bcc Na, Cu's fitted energy, fcc Pd (ferromagnetic in r²SCAN+rVV10, unlike the real metal; the moments lower that metal by about 10 meV per Pd atom) and solid Br₂.", "Occupations of the d shells' natural orbitals, out of 1 for each spin, with U = 3 eV on Cu: Cu, majority 1.00 × 3, 0.97, 0.95 and minority 1.00 × 3, 0.97, 0.92.", "The crystal has moments on Pd, which has no U, and in our tests on such compounds so narrow a gap in r²SCAN+U+rVV10 was typically a seventh of HSE06's."]}, "run_times": {"relaxation_and_ground_state": ["The learned potential PET-MAD, first guess at the structure, which DFT may not use (20 atoms): 16 s on 4 vCPUs (AMD EPYC).", "r²SCAN+U+rVV10 single point, 19 runs: from 7 s (20 atoms, 40 k-points, light settings) to 1.9 min (40 atoms, 100 k-points, spin-polarised) on 16 vCPUs (Intel Xeon), summing to 10 min.", "r²SCAN+U+rVV10 relaxation, 5 runs (20 atoms, spin-polarised): from 26 s (36 k-points, 6 steps) to 3.1 min (90 k-points, 9 steps) on 16 vCPUs (Intel Xeon), summing to 8.8 min.", "r²SCAN+U+rVV10 single point with band energies, 2 runs (40 atoms, 100 k-points, spin-polarised): 2.4 min (bands at 45 k-points) and 4.6 min (bands at 32 k-points) on 16 vCPUs (Intel Xeon).", "Together these used 7.0 vCPU-hours."]}}